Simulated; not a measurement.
{"formula": "C12H18O5", "space_group": "P-1", "property": "band gap", "method": {"name": "HSE06, without phonons or spin–orbit coupling, but for the values that name the coupling", "program": "dft", "known_error": "In our tests on crystals of molecules or rare-gas atoms, HSE06's gap was 2 to 4.6 eV narrower than our G₀W₀'s and 3.8 narrower than one measured band gap, though 0.3 above one edge of absorption."}, "notes": ["Coordinates of k are in the reciprocal axes of the conventional cell."], "values": {"band_gap_eV": 4.43, "gap_type": "direct", "valence_top_at": "zone-boundary point k = (0, 0.5, −0.5)", "conduction_bottom_at": "zone-boundary point k = (0, 0.5, −0.5)", "least_direct_gap_eV": 4.43, "band_gap_with_spin_orbit_eV": 4.44}, "structure": {"cell": {"a": 5.937, "b": 6.173, "c": 16.608, "alpha": 91.59, "beta": 89.55, "gamma": 114.73}, "sites": [["C", "2i", 0.0057, 0.2487, 0.0711], ["C", "2i", 0.0121, 0.4427, 0.1264], ["C", "2i", 0.172, 0.4866, 0.8726], ["C", "2i", 0.1739, 0.7591, 0.5519], ["C", "2i", 0.1975, 0.0172, 0.6776], ["C", "2i", 0.2237, 0.0066, 0.5861], ["C", "2i", 0.2399, 0.5583, 0.1775], ["C", "2i", 0.3142, 0.6327, 0.5937], ["C", "2i", 0.4249, 0.7877, 0.1411], ["C", "2i", 0.4326, 0.0695, 0.7256], ["C", "2i", 0.4386, 0.2052, 0.3663], ["C", "2i", 0.4649, 0.119, 0.281], ["H", "2i", -0.0253, 0.6463, 0.5553], ["H", "2i", 0.0576, 0.848, 0.6992], ["H", "2i", 0.0936, 0.0666, 0.5588], ["H", "2i", 0.1372, 0.1564, 0.6954], ["H", "2i", 0.1665, 0.3406, 0.8336], ["H", "2i", 0.1835, 0.9831, 0.0087], ["H", "2i", 0.1953, 0.5162, 0.6398], ["H", "2i", 0.2181, 0.7733, 0.4876], ["H", "2i", 0.3345, 0.577, 0.9104], ["H", "2i", 0.2852, 0.049, 0.2505], ["H", "2i", 0.326, 0.4349, 0.1864], ["H", "2i", 0.3281, 0.3081, 0.3614], ["H", "2i", 0.3465, 0.5143, 0.5495], ["H", "2i", 0.332, 0.0532, 0.4038], ["H", "2i", 0.3325, 0.9051, 0.1301], ["H", "2i", 0.408, 0.136, 0.5687], ["H", "2i", 0.4092, 0.7283, 0.7529], ["H", "2i", 0.495, 0.7504, 0.0839], ["O", "2i", 0.1688, 0.6187, 0.2548], ["O", "2i", 0.183, 0.193, 0.066], ["O", "2i", 0.1959, 0.8538, 0.9727], ["O", "2i", 0.3679, 0.0999, 0.8069], ["O", "2i", 0.3953, 0.705, 0.3032]], "relaxed_in": "r²SCAN+rVV10", "starting_structure": "a measured one from the Crystallography Open Database"}, "ground_state": {"method": "r²SCAN+rVV10", "program": "dft", "energy_above_hull_meV_per_atom": 247, "band_gap_eV": 3.22, "magnetic_order": "none"}, "notes_on_the_results": {"notes": ["The conduction bands are as low at a point near k = (0.1, −0.33, 0.17), to within 0.01 eV.", "The gap with spin–orbit coupling is HSE06's, plus the 0.01 eV that the coupling adds to the gap in r²SCAN on this structure.", "The remaining notes are on the crystal's structure and ground state.", "Its volume ends 6% smaller than in the measured structure from which it began. The calculation leaves out thermal and zero-point expansion."]}, "run_times": {"this_property": ["HSE06 single point with band energies (70 atoms, 12 k-points, bands at 7 k-points): 24 s on 16 vCPUs (AMD EPYC).", "r²SCAN single point, 2 runs (70 atoms): 7 s (24 k-points) and 26 s (84 k-points) on 16 vCPUs.", "r²SCAN single point with band energies, 2 runs (70 atoms, 24 k-points): 7 s (bands at 22 k-points) and 32 s (bands at 76 k-points) on 16 vCPUs.", "r²SCAN+SOC single point with band energies (70 atoms, 24 k-points, with a search for the band edges over many further k-points): 18 s on 16 vCPUs (AMD EPYC).", "Together these used 30 vCPU-minutes.", "Of these, the runs added for a study of the band edges with spin–orbit coupling (methods run: r²SCAN, r²SCAN+SOC) used 24 vCPU-minutes.", "A calculation may also rest on runs that weren't added for it."]}}